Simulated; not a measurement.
{"material": "amorphous Fe₇₅P₁₅C₁₀", "nominal_atomic_percent": {"C": 10.0, "Fe": 75.0, "P": 15.0}, "how_its_cells_were_made": "The learned potential PET-OMat-S 1.0 cooled 4 melts of about 100 atoms (starting temperature 2200 to 2400 K) at 62 to 65 K/ps, with its pressure corrected to DFT's, to 45% of their starting temperature, and then to 300 K in a few ps. VASP, in r²SCAN at one k-point, with collinear spin from a ferromagnetic start, then relaxed each glass's atoms and volume at 0 K. So fast a quench leaves more disorder than a real glass has, and the composition may really crystallise or unmix.", "cell": "Number 1 of 4. One cell's values scatter about the glass's.", "atoms_in_the_cell": {"C": 10, "Fe": 73, "P": 14}, "structure": {"method": "A learned potential's quench, relaxed in r²SCAN by VASP.", "cubic_cell_side_angstrom": 10.284, "positions_angstrom": {"C": [[2.29, 0.66, 3.4], [6.6, 7.93, 6.86], [1.64, 8.18, 8.08], [9.78, 4.83, 5.01], [7.09, 3.96, 2.58], [5.63, 1.04, 5.73], [8.93, 0.45, 7.45], [6.61, 4.74, 5.22], [0.86, 5.11, 8.83], [5.91, 6.78, 3.24]], "Fe": [[7.97, 8.85, 5.16], [3.61, 5.93, 5.1], [10.07, 8.88, 7.54], [9.74, 2.89, 4.84], [9.34, 0.95, 0.55], [0.87, 3.2, 9.22], [3.78, 1.45, 6.29], [5.3, 4.88, 6.68], [7.6, 1.34, 6.21], [1.64, 7.23, 6.39], [8.33, 7.0, 7.44], [6.59, 0.66, 4.06], [3.76, 3.58, 3.81], [6.42, 3.78, 0.73], [3.21, 7.37, 8.93], [0.3, 5.08, 0.62], [2.64, 5.31, 7.49], [8.25, 2.42, 2.64], [5.5, 9.44, 6.05], [7.43, 9.46, 7.7], [1.48, 4.63, 4.93], [0.23, 0.84, 8.56], [2.49, 9.42, 2.23], [4.94, 5.47, 9.05], [4.19, 4.25, 1.46], [3.03, 9.14, 7.11], [5.74, 4.94, 3.53], [6.64, 6.69, 5.27], [1.42, 2.85, 6.91], [6.16, 7.67, 8.97], [0.02, 5.76, 3.02], [4.03, 7.01, 2.84], [10.07, 8.51, 3.15], [8.93, 8.98, 9.65], [2.46, 5.1, 9.89], [4.69, 7.24, 6.98], [5.81, 2.92, 5.28], [1.91, 2.07, 4.66], [1.72, 9.4, 9.58], [8.28, 5.16, 1.49], [4.53, 8.47, 0.77], [8.08, 4.54, 6.42], [5.69, 2.48, 2.65], [2.0, 9.74, 4.83], [9.28, 2.7, 7.52], [3.31, 1.75, 2.17], [9.56, 7.33, 1.06], [7.86, 1.26, 8.89], [0.2, 5.0, 6.91], [7.86, 7.16, 3.06], [6.63, 9.92, 10.11], [1.41, 1.25, 0.59], [9.46, 6.7, 5.19], [5.7, 8.71, 3.45], [8.16, 4.74, 3.97], [8.04, 9.74, 2.28], [1.74, 7.38, 3.94], [8.57, 3.24, 10.13], [1.72, 7.23, 1.27], [1.76, 3.62, 1.96], [4.23, 0.53, 4.12], [5.36, 0.19, 1.84], [0.37, 0.9, 2.88], [5.07, 1.94, 10.11], [2.88, 1.18, 8.7], [0.46, 6.99, 9.06], [9.14, 5.09, 8.82], [4.62, 9.58, 8.74], [4.01, 3.3, 8.26], [6.01, 6.31, 1.26], [10.08, 0.65, 5.94], [6.76, 3.54, 8.32], [5.69, 1.26, 7.77]], "P": [[10.09, 2.89, 1.48], [2.95, 2.97, 0.06], [7.14, 5.48, 9.59], [7.32, 8.05, 0.85], [0.31, 9.42, 1.14], [7.12, 1.51, 0.9], [0.14, 8.71, 5.32], [3.75, 8.32, 4.87], [3.87, 6.38, 0.63], [3.55, 0.18, 0.41], [1.77, 0.65, 6.78], [3.38, 3.67, 6.01], [2.45, 5.41, 3.02], [8.77, 0.78, 4.15]]}}, "density": {"method": "The volume that VASP's r²SCAN gave after the learned potential's quench.", "known_error": "Against 31 measured amorphous metals it was 3% high on average, and its root-mean-square error in a change was 9%.", "g_per_cm3": 7.07}}